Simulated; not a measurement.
{"fragment": "SiF2N(CH3)2", "formula": "SiC2H6NF2", "face": "Mo₃Si(110)", "about": "Part of a network of reactions for the thermal atomic layer deposition of Mo3Si on itself. The slab was cut from the crystal at rev-vdW-DF2's lattice (a = 4.891 Å), and is 6.7 Å thick, with its lowest 44% of atoms held and Si outermost. In rev-vdW-DF2 it had the lowest surface energy of 15 endings of 5 low-index faces that aren't polar, each in its smallest cell, at chemical potentials midway between those of the film's equilibria with its two neighbouring solids. In rev-vdW-DF2's tests of this slab with Cl, CO and an adatom, a finer k-mesh than the energies' moved an energy of adsorption by up to 0.008 eV (0.5%), a wider cell (where the site was the same) by 0.005 eV (0.3%), and more held layers by 0.05 eV (3.1%), where the percentages are of those energies' mean size.", "method": "Plane-wave PAW DFT. rev-vdW-DF2 made the structures and vibrations, from starts that learned potentials proposed, and r²SCAN+rVV10, optB88-vdW and RPBE are single points on those structures. optB88-vdW is close kin to rev-vdW-DF2, so their agreement shows little, and RPBE has no dispersion, so it binds large fragments too weakly. A star marks what is adsorbed. Each fragment is alone in its cell on a clean face, where a film that grows is crowded and rough. Energies are electronic, with no zero-point energy unless they say so. The slab is Mo48Si24, with its lowest 32 atoms held, in a cell of 1.35 nm² by 25 Å, with a dipole correction. Its k-mesh is 2×2 shifted for structures and 3×3 shifted for energies, which are extrapolated from a Gaussian smearing of 0.2 eV. Each energy had a search for lower electronic states. rev-vdW-DF2's also tested for a magnet, and the other methods have spin only where it found one. Free molecules and solids were relaxed in rev-vdW-DF2 too, in cells and meshes of their own, and each method has one cutoff for them and the slab. Atoms count as bonded within 1.22 times the sum of their covalent radii plus 0.1 Å, and hollows of different stacking aren't told apart. Wavenumbers are with the slab held still, so by the reduced mass the stretch of a bond to one of its atoms is too low, by up to about half where that atom is much the lighter.", "search": "The learned potential PET-MAD relaxed 112 starts, which were made by docking it at random sites. It then tried 96 changes to the lowest. Another learned potential relaxed 144 more starts. DFT relaxed 5 of the proposed structures.", "known_errors": ["Against 9 binding energies of H, O and small molecules on Ru, Rh and Ir, derived from measurements, the mean absolute error was 0.33 eV (29% of the mean size) in rev-vdW-DF2, 0.49 (43%) in r²SCAN+rVV10, 0.33 (29%) in optB88-vdW and 0.29 (25%) in RPBE. In rev-vdW-DF2, all of them were too strong. RPBE's error is mostly that of NH₃ and two alkanes, which it binds too weakly or not at all. In rev-vdW-DF2, 7 differences between them of over 0.2 eV (0.61 on average) were 25% off, and 100% had the right sign. So rev-vdW-DF2 missed our pass mark (0.2 eV and 25%, with differences under 50% off and 85% right in sign). Trends between faces are barely tested. No measured case had a halogen, a precursor or a large ligand, or was on Mo or a compound.", "A random 75 early fragments were searched again, about three times as hard and from another seed. In rev-vdW-DF2 that found a state over 0.1 eV lower (3% of a mean formation energy) in 6 of them, by at most 0.8 eV. The larger ones among them had had about 50 to 65 starts on PET-MAD, where later ones have 112."], "first_starts_that_became_something_else_on_PET-MAD": {"SiFN(CH3)2* + F*": 6}, "formation_energy_eV": {"reaction": "2 CH4(g) + NH3(g) + SiH4(g) + 2 HF(g) → SiF2N(CH3)2* + 5.5 H2(g)", "rev-vdW-DF2": -2.73, "r²SCAN+rVV10": -2.71, "optB88-vdW": -2.89, "RPBE": -0.9, "range": "1.99 eV, 86% of their mean size (0.18 eV without RPBE)", "signs": "agree"}, "in_rev-vdW-DF2": {"bonded": "N to 1 Si; Si to 1 Mo and 1 Si", "bonds_to_the_slab_Å": {"N5–Si(s)": [1.97], "Si10–Mo(s)": [2.49], "Si10–Si(s)": [2.75]}, "own_bonds_Å": {"C1–N5": 1.48, "N5–C6": 1.49, "N5–Si10": 1.91, "Si10–F11": 1.62, "Si10–F12": 1.62}, "bader_charge_e": -0.47, "bader_charges_e": {"C1": 0.29, "N5": -1.5, "C6": 0.29, "Si10": 2.02, "F11": -0.86, "F12": -0.87}, "work_function_eV": {"clean": 4.7, "with_it": 4.55}, "d_band_centre_of_the_bonded_atoms_when_clean_eV": -0.28, "largest_move_of_a_slab_atom_Å": 0.13, "wavenumbers_cm-1": "33 69 85 146 171 191 198 216 233 253 291 321 339 379 502 516 784 823 875 1009 1074 1100 1146 1208 1384 1410 1417 1426 1438 1443 2920 2931 3000 3004 3024 3025", "poses_and_their_eV_above_it_on_the_structures_mesh": [["N to 1 Si; Si to 1 Mo and 1 Si", 0.0], ["N to 1 Si; Si to 1 Mo and 1 Si", 0.15], ["N to 1 Mo; Si to 2 Mo and 1 Si", 0.17], ["N to 1 Si; Si to 2 Mo and 1 Si; F to 1 Mo", 0.28]], "structure_Å": "C1 0.00 0.00 2.55; H2 -0.79 0.76 2.43; H3 0.28 -0.08 3.61; H4 0.88 0.30 1.96; N5 -0.51 -1.31 2.06; C6 -1.71 -1.69 2.83; H7 -2.50 -0.94 2.69; H8 -1.46 -1.77 3.90; H9 -2.09 -2.66 2.49; Si10 0.79 -2.70 1.89; F11 0.31 -3.70 3.07; F12 2.06 -1.95 2.56; Si(s) -0.84 -1.37 0.12; Mo(s) 0.80 -3.30 -0.53"}, "run_times": ["a search for a fragment's poses with the learned potential PET-MAD (84 atoms): 477 s on 16 vCPUs (AMD EPYC).", "relaxations with a learned potential, and not DFT (84 atoms): 25 s on one shared H100.", "rev-vdW-DF2 relaxation of a slab, 6 runs (72 to 84 atoms): 31 to 405 s each on 16 vCPUs (AMD EPYC, Intel Xeon).", "rev-vdW-DF2 single point on a slab, with a search for lower electronic states, 3 runs (72 to 84 atoms): 15 to 271 s each on 16 vCPUs (AMD EPYC).", "r²SCAN+rVV10 single point on a slab, with a search for lower electronic states, 2 runs (72 to 84 atoms): 108 to 150 s each on 16 vCPUs (AMD EPYC).", "optB88-vdW single point on a slab, with a search for lower electronic states, 2 runs (72 to 84 atoms): 43 to 77 s each on 16 vCPUs (AMD EPYC, Intel Xeon).", "RPBE single point on a slab, with a search for lower electronic states, 2 runs (72 to 84 atoms): 35 to 38 s each on 16 vCPUs (AMD EPYC).", "rev-vdW-DF2 force constants of an adsorbate by finite differences in the DFT code, 2 runs (84 atoms): 527 to 534 s each on 16 vCPUs (AMD EPYC)."]}